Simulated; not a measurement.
{"formula": "Ta4MoSe10", "space_group": "Cm", "property": "one free layer's structure and bands, and the energy to peel it off the crystal", "method": {"name": "r²SCAN+rVV10", "program": "dft", "known_error": "Layers with moments or a Hubbard U are all but untested against measurement, and in our tests of r²SCAN+rVV10 on others its exfoliation energies lay within the wide scatter of measurements for three crystals and 35% under the one measurement for a fourth, and of gapless layers only graphene has been compared, whose work function it put 0.3 eV too low."}, "notes": ["The layer's values leave out spin–orbit coupling.", "The free layer keeps the order of spins that it has within the crystal, and no other was tried.", "r²SCAN can give a metal moments that the real one lacks, so the layer's may be false, and so may the bands that it has with them.", "The shortest contact between the crystal's layers is Se–Se.", "The layer was relaxed with about 14 Å of vacuum between its images, keeping its symmetry, and wasn't tested for distortions or unstable vibrations. Its cell is converged to about 0.3% by its stress, with any steps made between relaxations in fixed cells.", "The space group and the ground state are the bulk crystal's, as are the sizes of the errors in the later notes, though their warnings about the method hold for the layer too.", "The remaining notes are on the crystal's structure and ground state.", "The magnetic orders were compared without spin–orbit coupling, which is strong on Ta, and can change which is lowest.", "r²SCAN+rVV10 can give a metal moments that are too large, or that the real one lacks, and can choose the wrong order."], "caution": "Some of these results are doubtful; see the notes after them.", "structure": {"free_layer": {"layer_group_in_its_standard_setting": "cm2m", "cell": {"a": 3.425, "b": 14.913, "gamma": 96.59}, "columns": ["element", "x", "y", "height_Å", "moment_within_its_sphere_μB"], "atoms": [["Ta", 0.0007, 0.0014, 0.0, 0.01], ["Ta", 0.1911, 0.3821, 0.0, 0.24], ["Ta", 0.3951, 0.7902, 0.0, 0.25], ["Ta", 0.7937, 0.5875, 0.0, 0.41], ["Mo", 0.5932, 0.1864, 0.0, -0.01], ["Se", 0.0634, 0.1269, -1.697, 0.0], ["Se", 0.8611, 0.7222, -1.666, 0.01], ["Se", 0.659, 0.3181, -1.663, 0.01], ["Se", 0.2594, 0.5188, -1.66, 0.01], ["Se", 0.4625, 0.9251, -1.629, 0.01], ["Se", 0.4625, 0.9251, 1.629, 0.01], ["Se", 0.2594, 0.5188, 1.66, 0.01], ["Se", 0.659, 0.3181, 1.663, 0.01], ["Se", 0.8611, 0.7222, 1.666, 0.01], ["Se", 0.0634, 0.1269, 1.697, 0.0]], "relaxed_in": "r²SCAN+rVV10"}, "bulk_crystal": {"cell": {"a": 18.92, "b": 3.425, "c": 10.226, "beta": 97.54}, "sites": [["Ta", "2a", 0, 0, 0], ["Ta", "2a", 0.1911, 0, 0.6187], ["Ta", "2a", 0.3942, 0, 0.2101], ["Ta", "2a", 0.7934, 0, 0.4131], ["Mo", "2a", 0.5932, 0, 0.8148], ["Se", "2a", 0.1328, 0, 0.9966], ["Se", "2a", 0.1907, 0, 0.3626], ["Se", "2a", 0.328, 0, 0.6012], ["Se", "2a", 0.3947, 0, 0.9584], ["Se", "2a", 0.5292, 0, 0.1934], ["Se", "2a", 0.5905, 0, 0.5633], ["Se", "2a", 0.7278, 0, 0.8028], ["Se", "2a", 0.7916, 0, 0.1583], ["Se", "2a", 0.9295, 0, 0.3979], ["Se", "2a", 0.9934, 0, 0.7527]], "relaxed_in": "r²SCAN+rVV10", "starting_structure": "a calculated one from the Alexandria database"}}, "values": {"exfoliation_energy_meV_per_Å2": 23.3, "exfoliation_energy_meV_per_atom": 79, "layer_band_gap_eV": 0.0, "layer_states_at_fermi_level_per_eV_per_atom": 0.21, "layer_band_overlap_eV": 0.25, "layer_work_function_eV": 5.5, "layer_magnetic_order": "ferromagnetic", "layer_net_moment_μB_per_formula_unit": 1.77, "layer_thickness_between_outermost_nuclei_Å": 3.39, "layer_strain_when_freed_percent": 0.0, "layer_spacing_in_the_crystal_Å": 6.47, "shortest_contact_between_layers_Å": 3.66}, "ground_state": {"method": "r²SCAN+rVV10", "program": "dft", "energy_above_hull_meV_per_atom": 3, "magnetic_order": "ferromagnetic", "kind_of_order_is_decided_in_this_method": false}, "notes_on_the_results": {"notes": ["The layer's bands overlap only slightly, and the method makes gaps too narrow, so the real layer may have one.", "The remaining notes are on the crystal's structure and ground state.", "The magnetic order is undecided, since the lowest states are too close to rank with confidence."]}, "run_times": {"this_property": ["r²SCAN+rVV10 single point, 9 runs (15 atoms, spin-polarised): from 39 s (64 k-points, cell with vacuum) to 8.2 min (704 k-points) on 16 vCPUs, summing to 29 min.", "r²SCAN+rVV10 relaxation in a fixed cell, 3 runs (15 atoms, 64 k-points, spin-polarised, cell with vacuum): from 66 s to 2.1 min (both of those: 5 steps) on 16 vCPUs, summing to 4.4 min.", "r²SCAN+rVV10 single point with band energies, 3 runs (15 atoms, 64 k-points, spin-polarised, cell with vacuum): from 1.8 min (bands at 71 k-points) to 3.0 min (bands at 41 k-points) on 16 vCPUs, summing to 6.9 min.", "Together these used 11 vCPU-hours."]}}